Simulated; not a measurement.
{"formula": "SnP2O6", "space_group": "C2/c", "property": "electric field gradients and quadrupole couplings", "method": {"name": "r²SCAN", "program": "dft", "known_error": "In our tests on 74 crystals, 83 quadrupole couplings of various elements lay typically 10% from the measured ones, and within 25% four times in five, though small ones can be far off."}, "notes": ["The gradients are for atoms at rest. Vzz is the tensor's principal value of largest size. A coupling is the size of eQVzz/h, for the isotope's tabulated quadrupole moment Q (Stone, IAEA, INDC(NDS)-0833, 2021). A site's number counts its element's sites in the structure's order.", "Spin–orbit coupling is left out, which can move the gradients at and beside Sn. In our tests it moved some heavy elements' by next to nothing, and Bi's in Bi₂Se₃ by over half.", "The remaining notes are on the crystal's structure and ground state.", "The gap in r²SCAN is typically 20 to 30% too narrow, by our tests."], "caution": "The crystal's structure or ground state is in some doubt; see the notes after the results.", "structure": {"cell": {"a": 13.463, "b": 9.289, "c": 11.198, "beta": 122.3}, "sites": [["Sn", "4c", 0.25, 0.25, 0], ["Sn", "4e", 0, 0.0047, 0.25], ["P", "8f", 0.0134, 0.2974, 0.0475], ["P", "8f", 0.1871, 0.4718, 0.6718], ["O", "8f", 0.0101, 0.1734, 0.3858], ["O", "8f", 0.0487, 0.2672, 0.9448], ["O", "8f", 0.1074, 0.3991, 0.1729], ["O", "8f", 0.1017, 0.3954, 0.5222], ["O", "8f", 0.2196, 0.3765, 0.7929], ["O", "8f", 0.2164, 0.0342, 0.8421]], "relaxed_in": "r²SCAN", "starting_structure": "a calculated one from the Alexandria database"}, "values": {"sites": {"Sn1": {"Vzz_1e21_V_per_m2": -5.62, "asymmetry": 0.05}, "Sn2": {"Vzz_1e21_V_per_m2": -17.4, "asymmetry": 0.55}, "P1": {"Vzz_1e21_V_per_m2": -6.46, "asymmetry": 0.57}, "P2": {"Vzz_1e21_V_per_m2": -7.35, "asymmetry": 0.71}, "O1": {"Vzz_1e21_V_per_m2": 11.1, "asymmetry": 0.12, "Vzz_axis": "towards a neighbouring P", "isotope": "17O", "quadrupole_coupling_size_MHz": 6.89, "highest_NQR_line_MHz": 2.06}, "O2": {"Vzz_1e21_V_per_m2": 8.11, "asymmetry": 0.2, "Vzz_axis": "towards a neighbouring P", "isotope": "17O", "quadrupole_coupling_size_MHz": 5.02, "highest_NQR_line_MHz": 1.5}, "O3": {"Vzz_1e21_V_per_m2": 13.6, "asymmetry": 0.41, "Vzz_axis": "at 25° to its shortest bond (to P)", "isotope": "17O", "quadrupole_coupling_size_MHz": 8.42, "highest_NQR_line_MHz": 2.45}, "O4": {"Vzz_1e21_V_per_m2": 13.8, "asymmetry": 0.25, "Vzz_axis": "at 22° to its shortest bond (to P)", "isotope": "17O", "quadrupole_coupling_size_MHz": 8.56, "highest_NQR_line_MHz": 2.54}, "O5": {"Vzz_1e21_V_per_m2": 9.17, "asymmetry": 0.11, "Vzz_axis": "towards a neighbouring P", "isotope": "17O", "quadrupole_coupling_size_MHz": 5.68, "highest_NQR_line_MHz": 1.7}, "O6": {"Vzz_1e21_V_per_m2": 8.73, "asymmetry": 0.39, "Vzz_axis": "towards a neighbouring P", "isotope": "17O", "quadrupole_coupling_size_MHz": 5.4, "highest_NQR_line_MHz": 1.58}}}, "ground_state": {"method": "r²SCAN", "program": "dft", "energy_above_hull_meV_per_atom": 69, "magnetic_order": "none"}, "notes_on_the_results": {"notes": ["By Löwdin's projections, O1's p orbital along the axis of Vzz holds 1.52 electrons, and the two across it 1.80 each on average; O3's p orbital along the axis of Vzz holds 1.47 electrons, and the two across it 1.80 each on average; O4's p orbital along the axis of Vzz holds 1.48 electrons, and the two across it 1.81 each on average. These counts move charge from anions to cations, so they compare only between sites with like neighbours, and to about 0.03 electron. In our tests such counts followed large changes of a gradient, but not always those of about 10%.", "The remaining notes are on the crystal's structure and ground state.", "Another structure of this formula, one from the Materials Project in space group Pbca, lies 55 meV per atom below the crystal."]}, "run_times": {"this_property": ["r²SCAN single point with electric field gradients (36 atoms, 64 k-points): 16 s on 16 vCPUs (Intel Xeon).", "r²SCAN single point (36 atoms, 64 k-points): 33 s on 16 vCPUs (Intel Xeon).", "Together these used 13 vCPU-minutes."]}}